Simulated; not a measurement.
{"formula": "C2H6TeSBr4", "space_group": "P-1", "property": "effective masses", "method": {"name": "r²SCAN+rVV10 without spin–orbit coupling or phonons, as the bare bands' conductivity masses, averaged over each edge's carriers at 300 K", "program": "The DFT code and BoltzTraP2 26.3.1", "known_error": "We have no test on crystals of molecules, whose masses depend strongly on the functional, and whose real carriers often hop as small polarons."}, "notes": ["A carrier's mass is the harmonic mean over directions.", "The distance to the next band is the least at one k-point, among the states within 0.1 eV of the edge.", "Spin–orbit coupling on its heavy atoms can change the masses markedly.", "Coordinates of k are in the reciprocal axes of the conventional cell.", "The remaining notes are on the crystal's structure and ground state.", "In a crystal of molecules, the gap in r²SCAN+rVV10 was typically 35 to 45% narrower than by G₀W₀ in our tests.", "With spin–orbit coupling a gap in r²SCAN+rVV10 is usually too narrow, so it needn't be nearer the real one than the gap without."], "structure": {"cell": {"a": 7.488, "b": 8.598, "c": 8.973, "alpha": 74.31, "beta": 85.74, "gamma": 67.28}, "sites": [["C", "2i", 0.0495, 0.3213, 0.3943], ["C", "2i", 0.2023, 0.3601, 0.7778], ["H", "2i", 0.0598, 0.6512, 0.5189], ["H", "2i", 0.118, 0.1811, 0.407], ["H", "2i", 0.1031, 0.3023, 0.7569], ["H", "2i", 0.1601, 0.3722, 0.403], ["H", "2i", 0.2828, 0.2836, 0.8867], ["H", "2i", 0.3018, 0.3652, 0.6832], ["Te", "2i", 0.3391, 0.7208, 0.8093], ["S", "2i", 0.0608, 0.5762, 0.7971], ["Br", "2i", 0.0247, 0.9899, 0.7883], ["Br", "2i", 0.3236, 0.6169, 0.1502], ["Br", "2i", 0.3787, 0.7608, 0.5162], ["Br", "2i", 0.4522, 0.0982, 0.1779]], "relaxed_in": "r²SCAN+rVV10", "starting_structure": "a measured one from the Crystallography Open Database"}, "values": {"electron_mass_mₑ": 0.67, "electron_masses_by_direction_mₑ": {"at 25° from [1−10]": 0.31, "at 14° from c": 1.0, "at 14° from [110]": 4.0}, "electron_density_of_states_mass_mₑ": 0.99, "effective_density_of_conduction_states_at_300_K_per_cm3": 2.5e+19, "conduction_bottom_at": "zone-boundary point k = (0, 0.5, 0.5)", "distance_to_the_next_conduction_band_eV": 0.08, "hole_mass_mₑ": 2.1, "hole_masses_by_direction_mₑ": {"at 4° from [1−10]": 1.1, "at 13° from the normal to the ab plane": 2.2, "at 16° from [110]": 8.2}, "hole_density_of_states_mass_mₑ": 3.7, "effective_density_of_valence_states_at_300_K_per_cm3": 1.8e+20, "valence_top_at": "near k = (0.32, −0.16, 0.39)", "distance_to_the_next_valence_band_eV": 0.01}, "ground_state": {"method": "r²SCAN+rVV10", "program": "dft", "energy_above_hull_meV_per_atom": 2, "magnetic_order": "none"}, "run_times": {"this_property": ["r²SCAN+rVV10 single point with band energies, 6 runs (28 atoms, 3×3×3 k-mesh): from 4 s (bands at 1 k-point) to 50 s (bands at 281 k-points) on 16 vCPUs, summing to 2.9 min.", "BoltzTraP2, band interpolation and Boltzmann transport (28 atoms, 5 bands, 566 irreducible k-points): 6 s on 4 vCPUs (AMD EPYC).", "Together these used 47 vCPU-minutes."]}}